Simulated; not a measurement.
{"formula": "ZnC2O4N4H6", "space_group": "Pc", "property": "band gap under pressure", "method": {"name": "r²SCAN+rVV10, from cells of slightly less and more volume with the shape and atoms relaxed, at 0 K", "program": "dft", "known_error": "In our tests of r²SCAN on nine mostly stiff crystals without moments, the gap's dE/d ln V was on average 1.0 eV from the measured one and its dE/dP 7 meV per GPa, though a soft crystal's error per GPa can be many times that."}, "notes": ["Its molecules, chains or layers are only weakly bound to one another, so the modulus, and any slope per GPa, is rough.", "The remaining notes are on the crystal's structure and ground state.", "The gap in r²SCAN+rVV10 is typically 20 to 30% too narrow, by our tests."], "structure": {"cell": {"a": 6.518, "b": 5.007, "c": 8.949, "beta": 108.02}, "sites": [["Zn", "2a", -0.0094, 0.2176, 0.005], ["C", "2a", 0.1756, 0.1063, 0.325], ["C", "2a", 0.6937, 0.39, 0.7241], ["O", "2a", 0.0279, 0.0092, 0.2106], ["O", "2a", 0.236, 0.0008, 0.4616], ["O", "2a", 0.603, 0.4956, 0.0956], ["O", "2a", 0.8584, 0.4817, 0.8302], ["N", "2a", 0.1935, 0.4741, 0.1624], ["N", "2a", 0.2816, 0.3298, 0.3028], ["N", "2a", 0.6017, 0.1583, 0.7565], ["N", "2a", 0.713, 0.01, 0.8905], ["H", "2a", 0.1211, 0.3549, 0.6843], ["H", "2a", 0.3175, 0.4777, 0.6198], ["H", "2a", 0.3854, 0.4229, 0.398], ["H", "2a", 0.4932, 0.0611, 0.6664], ["H", "2a", 0.6165, 0.0125, 0.4599], ["H", "2a", 0.7542, 0.1749, 0.3588]], "relaxed_in": "r²SCAN+rVV10", "starting_structure": "a measured one from the Crystallography Open Database"}, "values": {"gap_slope_with_pressure_meV_per_GPa": null, "gap_slope_with_log_volume_eV": null, "least_direct_gap_slope_with_log_volume_eV": -1.01, "hydrostatic_bulk_modulus_GPa": 25.2}, "ground_state": {"method": "r²SCAN+rVV10", "program": "dft", "energy_above_hull_meV_per_atom": 122, "band_gap_eV": 5.53, "magnetic_order": "none"}, "notes_on_the_results": {"notes": ["With 2% less and more volume (steps of 0.02 in ln V), and the shape and atoms relaxed, the pressure changes by +0.56 and −0.45 GPa, which is a bulk modulus of 25.2 GPa. Each 1% of volume changes a by 0.64%, b by 0.32% and c by 0.26%, and the angles too.", "The r²SCAN+rVV10 gap changes by +26 meV when squeezed and by −41 meV when stretched. Those make no single slope, as the bottom of the conduction bands moves to another k-point when stretched. The squeezed side alone gives a dE/d ln V of −1.31 eV and the stretched side −2.07, and neither counts as a result.", "The least direct gap changes by +17 meV when squeezed and by −23 meV when stretched, so its dE/d ln V is −1.01 eV and its dE/dP is 39.9 meV per GPa.", "The remaining notes are on the crystal's structure and ground state.", "Its volume ends 6% smaller than in the measured structure from which it began. The calculation leaves out thermal and zero-point expansion."]}, "run_times": {"this_property": ["r²SCAN+rVV10 relaxation in a fixed cell, 9 runs (34 atoms, 150 k-points): from 29 s (4 steps) to 48 s (6 steps) on 16 vCPUs, summing to 5.8 min.", "r²SCAN+rVV10 single point with band energies, 3 runs (34 atoms, 36 k-points): from 17 s to 21 s (both of those: bands at 63 k-points) on 16 vCPUs, summing to 56 s.", "Together these used 1.8 vCPU-hours."]}}